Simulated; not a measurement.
{"formula": "Pb2ZrTiO6", "space_group": "P4mm", "property": "lattice thermal conductivity", "of": {"temperature_K": 300}, "method": {"name": "the phonons' Boltzmann equation with three-phonon, four-phonon and isotope scattering, and wave-like tunnelling between branches, on forces from r²SCAN", "program": "The DFT code, phono3py 4.13 and FourPhonon 1.3, with our own scripts for the force constants", "known_error": "In our tests near 300 K, some in PBEsol, crystals that were too anharmonic for this method or had imaginary modes came out at 0.3 to 4 times the measured value."}, "notes": ["Zr and Ti are ordered here on sites with like surroundings, over which a real sample may mix them at random. The conductivity is the ordered model's. Scattering by disorder is left out, so the disordered alloy's may be several times lower, above all where it mixes unlike masses.", "Wavevectors q are in the reciprocal axes of the conventional cell.", "The vibrations are calculated without spin–orbit coupling, which can shift them with such heavy atoms.", "The remaining notes are on the crystal's structure and ground state.", "The gap in r²SCAN is typically 20 to 30% too narrow, by our tests.", "With spin–orbit coupling a gap in r²SCAN is usually too narrow, so it needn't be nearer the real one than the gap without."], "caution": "Some of these results are doubtful; see the notes after them.", "structure": {"cell": {"a": 5.646, "c": 4.324}, "sites": [["Pb", "2c", 0.5, 0, 0], ["Zr", "1a", 0, 0, 0.4384], ["Ti", "1b", 0.5, 0.5, 0.4486], ["O", "1a", 0, 0, 0.8948], ["O", "1b", 0.5, 0.5, 0.8516], ["O", "4d", 0.2584, 0.2584, 0.3537]], "relaxed_in": "r²SCAN", "starting_structure": "a calculated one from the Materials Project"}, "values": {"conductivity_W_per_m_K": null}, "ground_state": {"method": "r²SCAN", "program": "dft", "energy_above_hull_meV_per_atom": 21, "magnetic_order": "none"}, "notes_on_the_results": {"notes": ["The conductivity isn't settled, since at 300 K the calculated widths of its phonons are on average 11.1% of their frequencies, and we trust this perturbation theory only up to 8%. The fitted force constants give no imaginary phonon.", "The solution itself came to 1.46 W/(m K), as a mean over directions. That and the figures below may be far off, and count as no values. In our tests, crystals that were too anharmonic mostly came out at 0.4 to 0.9 times their measured conductivities, but CuI at 4 times. The force constants were fitted to the forces in 128 randomly displaced supercells, with Born charges found by perturbation theory with r²SCAN.", "By direction, the solution came to 1.63 W/(m K) in the plane of a and b, and 1.11 along c.", "The heat capacity is 2.47 MJ/(m³ K). In displacements as large as classical thermal motion's, the cubic forces are 15% of the harmonic ones. The strongest bonds set that figure, which says little of a loosely held atom. Over all the modes, most of which carry little heat, the phonons' widths are on average 11.1% of their frequencies. Four-phonon collisions make 26% of the scattering of those that carry the heat.", "Half of the heat is carried by phonons below 134 cm⁻¹, and nine tenths below 425, in a spectrum that reaches 852. Half is carried by free paths of over 0.97 nm, in modes that hold 8.8% of the heat capacity. Half is carried by phonons that are faster than 2.5 km/s, and half by those that live longer than 0.41 ps. These medians follow whichever modes still carry the heat, so more scattering can raise them.", "By frequency, in steps of 100 cm⁻¹ from zero, the shares of the heat are 42, 23, 13, 9, 6, 1 and 2%, with 3% above 700. By branch, counted from the lowest at each wavevector, the first 6 carry 9, 13, 8, 3, 5 and 2%, and the other 24 together 59%.", "These are the 8 modes with the largest shares of the heat on this mesh of 891 wavevectors, each with its number of equivalent wavevectors, its frequency, speed and lifetime, and their joint share: branch 2 at q = (1/9, 0, 0), ×4, 18 cm⁻¹, 2.8 km/s, 25 ps, 5.3%; branch 1 at q = (1/9, 1/9, 1/11), ×8, 20 cm⁻¹, 3.5 km/s, 6.1 ps, 3.1%; branch 1 at q = (1/9, 0, 1/11), ×8, 12 cm⁻¹, 3.1 km/s, 6.0 ps, 2.9%; branch 2 at q = (1/9, 1/9, 0), ×4, 26 cm⁻¹, 2.8 km/s, 11 ps, 2.0%; branch 3 at q = (0, 0, 1/11), ×2, 31 cm⁻¹, 4.2 km/s, 6.7 ps, 1.8%; branch 3 at q = (1/9, 0, 0), ×4, 35 cm⁻¹, 4.7 km/s, 2.5 ps, 1.5%; branch 2 at q = (2/9, 1/9, 1/11), ×16, 36 cm⁻¹, 2.8 km/s, 2.3 ps, 1.4%; branch 1 at q = (1/9, 0, 0), ×4, 18 cm⁻¹, 2.2 km/s, 8.4 ps, 1.1%. The modes nearest Γ also stand for the longer waves that the mesh misses, so their shares, and those of the lowest frequencies, depend on the mesh. The four-phonon rates are sampled at random, so the lifetime and share of a mode that is scattered mostly that way can be far off.", "It would be 35% higher without four-phonon scattering, the same with one isotope of each element, and 1% lower by relaxation times, which treat every collision as resisting the flow. Tunnelling between modes gives 38% of it, or 0.56 W/(m K), which is left out of the shares of the heat above. Tunnelling isn't calculated again for any figure in grains, with one isotope or without four-phonon scattering. Our own correction for the longest sound waves, which phono3py's mesh samples poorly, gives 4% of the conductivity. In grains of 100 nm, whose walls scatter every phonon, it is 1.40 W/(m K), or 96% as much.", "At 300 K its phonons are strongly damped. Heat then also shifts their frequencies, which is left out, and can change the value by a third or more.", "A separate calculation of its harmonic spectrum, by frozen waves, found no imaginary mode at its own wavevectors."]}, "run_times": {"this_property": ["Drawing of randomly displaced supercells: 2 s on 4 vCPUs (AMD EPYC).", "r²SCAN single point, 108 runs: from 7 s (30 atoms, 9 k-points) to 25 s (50 atoms, 6 k-points) on 4 vCPUs (AMD EPYC), summing to 31 min.", "r²SCAN single point, 24 runs (50 atoms): from 9 s (2×2×2 k-mesh) to 14 s (12 k-points) on 16 vCPUs (AMD EPYC), summing to 4.2 min.", "r²SCAN DFPT permittivity and Born charges with their ground state (10 atoms, 72 k-points, further k-points of its own for the field's response): 14 s on 4 vCPUs (AMD EPYC).", "phono3py and FourPhonon, phonon Boltzmann transport with three-phonon scattering and randomly sampled four-phonon processes, after a fit of force constants to given forces (10 atoms, 891 three-phonon q-points): 1.9 min on 16 vCPUs (AMD EPYC).", "Together these used 3.7 vCPU-hours."]}}